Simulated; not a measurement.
{"formula": "Fe3Pd8", "space_group": "C2/m", "property": "vacancy", "of": {"defect": "Pd vacancy", "site": ["Pd", "4i", 0.4538, 0, 0.1829], "charge": 0}, "method": {"name": "r²SCAN supercell, relaxed in a fixed cell", "program": "dft", "known_error": "In 25 pure metals the vacancy's energy was 0.3 eV from the measured one on average and up to 1.1 eV off; no alloy or metallic compound was checked, and of magnetic compounds only two oxides, whose O vacancies were 0.3 and 0.9 eV too high."}, "notes": ["It is in a ferromagnetic supercell of 66 atoms that repeats every 9.4 Å.", "In the compound the chemical potential of Pd is at most its element's, and wherever it is lower, the vacancy costs less by as much.", "An element's sites are numbered in the order in which the structure lists them.", "The remaining notes are on the crystal's structure and ground state.", "r²SCAN puts the magnetic metals Cr, Fe and Co too low in energy beside many of their compounds, so one that has been made can seem unstable, most of all where that element is among its competing phases.", "r²SCAN can give a metal moments that are too large, or that the real one lacks, and can choose the wrong order."], "structure": {"cell": {"a": 8.65, "b": 3.795, "c": 9.992, "beta": 105.92}, "sites": [["Fe", "2a", 0, 0, 0], ["Fe", "4i", 0.0946, 0, 0.6388], ["Pd", "4i", 0.1837, 0, 0.2747], ["Pd", "4i", 0.2769, 0, 0.9103], ["Pd", "4i", 0.3691, 0, 0.5455], ["Pd", "4i", 0.4538, 0, 0.1829]], "relaxed_in": "r²SCAN", "starting_structure": "a calculated one from the Alexandria database"}, "values": {"formation_energy_with_its_atom_put_in_its_element_eV": 1.3, "the_same_with_no_atom_moved_eV": 1.45, "element_as": "fcc Pd (space group Fm-3m, ferromagnetic in r²SCAN, unlike the real metal; the moments lower that metal by about 10 meV per Pd atom)", "change_of_net_moment_muB": -0.1}, "ground_state": {"method": "r²SCAN", "program": "dft", "energy_above_hull_meV_per_atom": 7, "magnetic_order": "ferromagnetic"}, "notes_on_the_results": {"notes": ["Of the sites that DFT relaxed, the cheapest is Pd4.", "Relaxing moves the nearest atoms: 4 Fe by 0.01 Å inwards; 8 Pd by 0.08 Å inwards on average.", "A learned potential (PET-OMat) gave DFT its first guesses, and found no other low minimum by pushing the atoms around this vacancy. Also relaxed: Pd1, 0.20 eV higher (its largest move is Pd's 0.14 Å); Pd3, 0.26 eV higher (its largest move is Pd's 0.25 Å); Pd2, 0.27 eV higher (its largest move is Pd's 0.13 Å). That comparison is only on the relaxation's coarser k-points."]}, "run_times": {"this_property": ["The learned potential PET-OMat, relaxations of a supercell with a vacancy (65 atoms, 4 defect positions): 39 s on 16 vCPUs (AMD EPYC).", "r²SCAN relaxation in a fixed cell, 5 runs (3×3×3 k-mesh, spin-polarised): from 2.6 min to 3.9 min (both of those: 65 atoms, 3 steps) on 16 vCPUs (AMD EPYC), summing to 17 min.", "r²SCAN single point, 6 runs (spin-polarised): from 97 s (11 atoms, 900 k-points) to 14 min (65 atoms, 150 k-points) on 16 vCPUs (AMD EPYC), summing to 25 min.", "r²SCAN single point (11 atoms, 162 k-points, spin-polarised): 61 s on 4 vCPUs (Intel Xeon Platinum 8175M).", "Together these used 11 vCPU-hours.", "Its runs, timed or not, include those on the perfect crystal, but not any shared ones behind its element's energy."]}}